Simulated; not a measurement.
{"formula": "NaAu(CN3S2)2·3H2O", "space_group": "P-1", "property": "refractive index and optical absorption", "method": {"name": "r²SCAN+rVV10 by independent particles, moved to HSE06's gap, without excitons, local fields, phonons or spin–orbit coupling", "program": "dft", "known_error": "In our tests on 54 crystals with direct gaps over 1.2 eV, it missed the refractive index measured below the gap by 3% on average, while Abbe numbers were about a quarter too high, and absorption near the edge was often only half the measured."}, "notes": ["Local fields would lower the index and the absorption most for light polarised perpendicular to its chains. If p, d or f levels of Au form a band edge, spin–orbit coupling mixes them, which can brighten a weak or forbidden transition, though not one that parity forbids.", "The onsets share the error of HSE06's gap. In our tests on 150 semiconductors to which it gave 1 to 4 eV, HSE06 missed the measured gap by 0.3 eV on average, and was up to about 1 eV too narrow in ionic ones.", "Coordinates of k are in the reciprocal axes of the conventional cell.", "The remaining notes are on the crystal's structure and ground state.", "In our tests on compounds of Rh, Ir, Pd, Pt or Au with oxygen or a halogen, the gap in r²SCAN+rVV10 was typically 30 to 50% narrower than HSE06's, which may itself be too wide."], "caution": "Some of these results are doubtful; see the notes after them.", "values": {"refractive_index_at_long_wavelengths": 1.99, "electronic_permittivity": 3.97, "refractive_index_at_589_nm": 2.09, "refractive_index_at_589_nm_by_polarisation": {"at 3° from a": 1.85, "at 6° from c": 2.14, "perpendicular to the ac plane": 2.26}, "birefringence_at_long_wavelengths": 0.338, "birefringence_at_589_nm": 0.407, "abbe_number": 12, "onset_of_direct_absorption_at_1_per_μm_eV": 3.28, "onset_above_band_gap_eV": 0.46, "onset_of_direct_absorption_at_10_per_μm_eV": 3.47, "direct_absorption_at_589_nm_per_μm": 0, "efficiency_of_an_ideal_solar_cell_0.5_μm_thick_by_direct_absorption_percent": 2.0}, "structure": {"cell": {"a": 3.647, "b": 12.289, "c": 13.911, "alpha": 101.39, "beta": 92.59, "gamma": 98.99}, "sites": [["Na", "2i", 0.2148, 0.2835, 0.3777], ["Au", "2i", 0.184, 0.3887, 0.9683], ["C", "2i", 0.0442, 0.7319, 0.2565], ["C", "2i", 0.2518, 0.2395, 0.1262], ["O", "2i", 0.2186, 0.5914, 0.6453], ["O", "2i", 0.338, 0.3796, 0.5461], ["O", "2i", 0.3411, 0.8377, 0.5923], ["N", "2i", 0.1168, 0.7541, 0.3546], ["N", "2i", 0.2641, 0.1956, 0.2065], ["N", "2i", 0.3124, 0.8568, 0.3885], ["N", "2i", 0.3548, 0.0927, 0.1863], ["N", "2i", 0.3989, 0.9169, 0.3253], ["N", "2i", 0.4113, 0.0535, 0.0972], ["H", "2i", 0.1802, 0.328, 0.5798], ["H", "2i", 0.2554, 0.5183, 0.6075], ["H", "2i", 0.2126, 0.5811, 0.7125], ["H", "2i", 0.353, 0.8598, 0.5289], ["H", "2i", 0.4093, 0.9087, 0.6396], ["H", "2i", 0.4118, 0.6221, 0.429], ["S", "2i", 0.1504, 0.3713, 0.1296], ["S", "2i", 0.2131, 0.3923, 0.804], ["S", "2i", 0.2303, 0.846, 0.2108], ["S", "2i", 0.3523, 0.1475, 0.026]], "relaxed_in": "r²SCAN+rVV10", "starting_structure": "a measured one from the Crystallography Open Database"}, "ground_state": {"method": "r²SCAN+rVV10", "program": "dft", "energy_above_hull_meV_per_atom": 243, "magnetic_order": "none"}, "notes_on_the_results": {"notes": ["Every transition is moved up by 0.75 eV, which makes the least direct gap 3.28 eV, as in HSE06. The band gap in HSE06 is 2.82 eV, and without phonons nothing is absorbed between the two.", "The transition across r²SCAN+rVV10's least direct gap, at a point near k = (0.46, −0.35, 0.39), is weak: its Kane energy 2|p|²/m is 0.37 eV, as a mean over polarisations. The first transition at that point whose mean Kane energy is 1 eV or more lies 0.71 eV higher.", "The polarisations' onsets lie close together: their spread, from where one reaches 1 per μm to where all do, is 0.07 eV.", "Up to 10 eV, the mean ε₂, smoothed, has 5 peaks, of which the lowest in energy and the most prominent are 2.9 at 3.6 eV, 3.4 at 4.0 eV, 4.2 at 6.0 eV and 4.0 at 7.5 eV.", "Sunlight (AM1.5G) offers 2.9 mA/cm² above the band gap of 2.82 eV, of which a film 500 nm thick on a mirror, with no reflection at its front, absorbs 0.9 by direct transitions. With only the radiative loss of a perfect absorber with that gap, a film's efficiency would be 2.0%. With so indirect a gap a real film also absorbs with a phonon's help, as silicon does, and could be far more efficient.", "Spin–orbit coupling, which is left out, narrows the least direct gap by 0.15 eV, and may move the onsets by as much."]}, "run_times": {"this_property": ["HSE06 single point with band energies (46 atoms, 20 k-points, bands at 5 k-points): 59 s on 32 vCPUs (AMD EPYC).", "r²SCAN+rVV10 single point with independent-particle optics, 2 runs (46 atoms, 28 k-points): 31 s (1 k-point for the optics, 70 empty bands) and 7.8 min (132 empty bands) on 16 vCPUs (AMD EPYC).", "Together these used 2.7 vCPU-hours."]}}